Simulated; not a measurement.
{"formula": "Ba2In2O5", "space_group": "Pmm2", "property": "surface energy and band edges", "of": {"face": "(0 1 0)", "termination": "half a plane of InO, with O at 1.96 Å beneath it as cut"}, "method": {"name": "r²SCAN on a slab, with HSE06 for the band edges that are marked so", "program": "dft", "known_error": "In our tests on ten faces, ionisation energies were on average 0.4 eV off in HSE06 and 0.8 in r²SCAN, and up to 1.1 and 1.7 too low (MgO), and seven faces' affinities 0.3 and 0.4 eV off on average, and up to 0.9 and 1.2; the surface energy is untested."}, "notes": ["The band edges given are the crystal's own.", "The surface stress is rough: in our test on one face of a metal, it went from 0.8 to 1.9 N/m with the mesh and the thickness.", "The cut leaves half of one plane on each side, and a face that ends in a whole plane can have very different values.", "The cut breaks 5.7 Ba–O (2.64 Å) and 5.7 In–O (2.03 Å) bonds per nm², for the two new faces together.", "The slab is bare and stoichiometric. A learned potential (PET-OMat) chose its cut and starting positions, from which r²SCAN relaxed it, with its middle held. A reconstruction may have been missed.", "The remaining notes are on the crystal's structure and ground state.", "The gap of an oxide of Zn, Cd, In or tetravalent Sn in r²SCAN is often half the real one."], "caution": "Some of these results are doubtful; see the notes after them.", "values": {"surface_energy_J_per_m2": 1.28, "ionisation_energy_eV": 4.27, "electron_affinity_eV": 3.36, "ionisation_energy_hse06_eV": 4.17, "electron_affinity_hse06_eV": 2.51, "work_function_eV": 4.4, "gap_at_face_eV": 0.0, "tensile_surface_stress_averaged_over_directions_N_per_m": 1.7, "outer_atoms_move_out_from_slab_middle_A": {"In": -0.05, "O": 0.27}}, "structure": {"cell": {"a": 4.12, "b": 8.627, "c": 4.253}, "sites": [["Ba", "2g", 0, 0.2176, 0], ["In", "1c", 0.5, 0, 0.4905], ["In", "1d", 0.5, 0.5, 0.5727], ["O", "1a", 0, 0, 0.5058], ["O", "1b", 0, 0.5, 0.7631], ["O", "1c", 0.5, 0, 0.9905], ["O", "2h", 0.5, 0.2723, 0.4477]], "relaxed_in": "r²SCAN", "starting_structure": "a calculated one from the Alexandria database", "slab": {"atoms": 54, "thickness_A": 25.9, "surface_cell": {"a": 4.12, "b": 8.51, "gamma": 90.0}}}, "ground_state": {"method": "r²SCAN", "program": "dft", "energy_above_hull_meV_per_atom": 60, "magnetic_order": "none"}, "notes_on_the_results": {"notes": ["The face has states of its own at the Fermi level. Moments or a larger reconstruction could open a gap and lower the energy.", "In the slab's middle the Fermi level lies 0.1 eV under the crystal's gap. In a thick crystal, charge would pass between the face and the inside and bend the bands, so the ionisation energy and the affinity may be too low by about as much.", "HSE06 was run on a mesh that is coarse for a slab with no gap, so its band edges are less sure.", "HSE06 changes the step in potential across the face by 0.7 eV, far more than usual, so its band edges are less sure.", "Another cut of this face gives 1.26 J/m².", "The remaining notes are on the crystal's structure and ground state.", "Another structure of this formula, one from the Materials Project in space group Ima2, lies 59 meV per atom below the crystal."]}, "run_times": {"this_property": ["The learned potential PET-OMat, first guess at the structure, which DFT may not use (9 atoms): 7 s on 4 vCPUs (AMD EPYC).", "The learned potential PET-OMat, screening and relaxations of candidate slabs, 6 runs (at most 128 atoms): from 28 s (1 face) to 5.8 min (12 faces) on 16 vCPUs, summing to 12 min.", "r²SCAN single point, 30 runs: from 19 s (9 atoms, 1,404 k-points) to 9.4 min (90 atoms, 42 k-points, cell with vacuum) on 16 vCPUs, summing to 69 min.", "r²SCAN single point, 12 runs: from 14 s (9 atoms, 90 k-points) to 70 s (36 atoms, 15 k-points, cell with vacuum) on 4 vCPUs (Intel Xeon), summing to 6.5 min.", "r²SCAN relaxation in a fixed cell, 10 runs (cell with vacuum): from 21 s (36 atoms, 8 k-points, 9 steps) to 10 min (90 atoms, 20 k-points, 11 steps) on 16 vCPUs, summing to 22 min.", "r²SCAN single point with band energies, 2 runs (28 k-points, bands at 26 k-points, cell with vacuum): 2.0 min (45 atoms) and 2.7 min (54 atoms) on 16 vCPUs (Intel Xeon).", "r²SCAN single point with band energies, 2 runs (9 atoms, bands at 1 k-point): 12 s (75 k-points) and 18 s (120 k-points) on 4 vCPUs (Intel Xeon).", "HSE06 single point with band energies (9 atoms, 120 k-points, bands at 1 k-point): 27 s on 16 vCPUs (Intel Xeon).", "HSE06 single point, 3 runs (cell with vacuum): from 30 s (27 atoms, 8 k-points) to 1.9 min (36 atoms, 15 k-points) on 16 vCPUs, summing to 4.1 min.", "Together these used 30 vCPU-hours.", "These runs were for 10 cuts of its faces together."]}}